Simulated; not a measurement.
{"formula": "Zr2V2SnSi", "space_group": "P4mm", "property": "magnetic ground state among collinear orders", "method": {"name": "r²SCAN", "program": "dft", "known_error": "On metals of V to Ni other than oxides and halides in our tests, it told rightly whether a magnet has a net moment or is an antiferromagnet in 82 of 96, made strong magnets' net moments 14% too large on average, and gave moments to 13 of 22 that have no magnetic order. Its competing phases and elements may have used any of our builds. Put on one zero, their energies agreed within 0.13 meV per atom in nine of ten, but about one magnetic run in fifty ended in another state."}, "notes": ["The moments are spins alone, and a site's is that within a sphere whose radius is about 0.4 of its atom's shortest bond.", "The values with spin–orbit coupling rest on a further run, with no atom moved and the spins started along c. All the others leave it out.", "Plain r²SCAN's moments in the antiferromagnetic metals that we tested were about right where the measured ones are large, but 1 to 2 μB too high where those are about 2 μB or less. Plain r²SCAN also gives moments, small or large, to many metals that have no magnetic order."], "caution": "Some of these results are doubtful; see the notes after them.", "structure": {"cell": {"a": 3.793, "c": 7.563}, "sites": [["Zr", "1a", 0, 0, 0], ["Zr", "1b", 0.5, 0.5, 0.2665], ["V", "2c", 0.5, 0, 0.6657], ["Sn", "1a", 0, 0, 0.4015], ["Si", "1b", 0.5, 0.5, 0.898]], "relaxed_in": "r²SCAN", "starting_structure": "a calculated one from the Open Quantum Materials Database"}, "values": {"magnetic_order": "antiferromagnetic", "kind_of_order_is_decided_in_this_method": true, "net_moment_μB_per_formula_unit": 0.0, "site_moments_μB": {"V": [1.19, -1.19]}, "with_spin_orbit": {"sizes_of_spin_moments_μB": {"V": 1.19}}, "without_it_on_the_same_k_points": {"sizes_of_spin_moments_μB": {"V": 1.19}}, "list_of_orders": [{"order": "the ground state's order (spins opposed in all of the V–V pairs at 2.67 Å and all at 7.56 Å)", "energy_meV_per_magnetic_atom": -32}, {"order": "spins opposed in all of the V–V pairs at 2.67 Å and half at 7.56 Å", "energy_meV_per_magnetic_atom": -30}, {"order": "spins opposed in all of the V–V pairs at 2.67 Å and none at 7.56 Å", "energy_meV_per_magnetic_atom": -27}, {"order": "spins opposed in half of the V–V pairs at 2.67 Å and all at 7.56 Å (0.5 μB on V)", "energy_meV_per_magnetic_atom": -3.1}, {"order": "no moments", "energy_meV_per_magnetic_atom": 0}]}, "ground_state": {"method": "r²SCAN", "program": "dft", "energy_above_hull_meV_per_atom": 70}, "notes_on_the_results": {"notes": ["By their coarse meshes of k-points, the list's energies can be several meV off.", "Spins are opposed in all of the V–V pairs at 2.68 Å and in none at 3.79 Å. Only some starts reach its moments, and DFT often gives such a metal moments that the real one lacks, so this one's may not be real.", "This is the lowest state found from 11 collinear starts. The list's distances and energies, per V, are from rougher runs with fewer k-points, on the structure relaxed from parallel spins. With the two compared states relaxed and with the full k-points, this state lies 36 meV per V below the state without moments. The list leaves out further states, from −20 up."]}}